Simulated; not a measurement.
{"formula": "AlSb", "space_group": "F-43m", "property": "point defect", "of": {"defect": "Ti on Al's site"}, "method": {"name": "DD-RSH-CAM supercell at one k-point, with the atoms relaxed from where r²SCAN+rVV10 left them after a search in PBEsol, and corrected for its size, with r²SCAN+rVV10's changes of energy in a larger supercell of 128 atoms", "program": "Our DFT code for the hybrid's energies, with VASP 6.6.1 for the search and the defect's orbitals, our DFT code for the band gap and the permittivities, and pydefect 0.10.1 for the correction", "known_error": "Seventeen donors' levels were 0.19 eV from measured ones on average, but the six deeper than 0.1 eV were 0.4 off and the worst 1.7; those tests had no larger supercell and no relaxation in the hybrid. Those checks against measurement, and any on this hybrid's levels in the notes, took its energies from VASP, and weren't repeated with our DFT code's, which are used here."}, "notes": ["Charges from +1 to −3 were calculated, in a supercell of 54 atoms whose images lie 13.1 Å apart. There, at one mean-value k-point, away from Γ, VASP relaxed 16 defect structures with PBEsol, and then, with r²SCAN+rVV10, the best at each charge that the defect held. A relaxation stops, often at its first step in the second functional, once it is predicted to gain under 4 meV more in the first or 8 meV in the second, and that gain is counted. One that runs out of steps may have up to 50 meV left. The size correction (after Kumagai and Oba) uses a static permittivity of 11.4.", "Where Ti has a partly filled d or f shell, its levels are less sure, since its starting structures and spins are r²SCAN's, and a hybrid too can misplace such a shell.", "Each charge's spin was chosen in PBEsol, at a k-point that splits degenerate levels, so a higher one may be the true one. Only the nearest neighbours are listed, so longer bonds may be left out.", "The remaining notes are on the crystal's structure and ground state.", "The gap in r²SCAN+rVV10 is typically 20 to 30% too narrow, by our tests.", "With spin–orbit coupling a gap in r²SCAN+rVV10 is usually too narrow, so it needn't be nearer the real one than the gap without."], "values": {"host_band_gap_eV": 1.8, "stable_charges": [0, -1], "transition_levels": [{"charges": "0/-1", "above_valence_band_eV": 0.88, "below_conduction_band_eV": 0.92}], "capture_of_a_carrier": {"charge_before": 0, "captures": "electron", "zero_phonon_line_eV": 0.92, "relaxation_energy_eV": 0.1, "mean_phonon_energy_meV": 35, "huang_rhys_factor": null, "classical_barrier_to_nonradiative_capture_eV": null, "emission_peak_if_radiative_eV": 0.82, "emission_width_at_300_K_eV": 0.18}}, "structure": {"cell": {"a": 6.158}, "sites": [["Al", "4a", 0, 0, 0], ["Sb", "4c", 0.25, 0.25, 0.25]], "relaxed_in": "r²SCAN+rVV10", "starting_structure": "a measured one from the Crystallography Open Database"}, "ground_state": {"method": "r²SCAN+rVV10", "program": "our DFT code", "energy_above_hull_meV_per_atom": 0, "magnetic_order": "none"}, "notes_on_the_results": {"notes": ["VASP then relaxed the perfect cell and four of the defect's structures in DD-RSH-CAM, on the same lattice but without dispersion forces. The perfect cell's atoms hardly moved. The valence-band top is the perfect cell's highest level, moved by r²SCAN's step from its k-point to the true top, and the gap of 1.8 eV is DD-RSH-CAM's by our DFT code. These values leave out spin–orbit coupling, which narrows the ground state's gap by 0.21 eV. DD-RSH-CAM's share of exact exchange falls from 100% at short range to 10% at long range, which is the inverse of the crystal's electronic permittivity, and is half way between at 0.4 Å. Our DFT code then relaxed each of VASP's DD-RSH-CAM supercells further, with its own PAW files, starting from VASP's spins, and sought no other spin. The hybrid's structures, energies and forces, the potentials for its size corrections and the perfect cell's moves, gain and levels are all our DFT code's. VASP's runs give only the shapes and heights of the defect's orbitals, which decide whether a state counts, and the atoms' shares of the spin.", "With r²SCAN+rVV10, VASP also relaxed the states that are stable or nearly so in a larger supercell, of 128 atoms whose images lie 17.4 Å apart, and corrected them likewise. That changed their energies by 0.00 eV at +1, −0.01 eV at 0 and −0.04 eV at −1. DD-RSH-CAM wasn't run in that cell, and its energies at those charges are given the same changes.", "As the Fermi level rises through the gap, the defect's charge goes from 0 to −1. (0/−1) lies 0.88 eV above the valence-band top and 0.92 eV below the conduction-band bottom. No positive state was found to be stable in the gap (though the crossing (+1/0) lies only 0.13 eV inside the valence band).", "Counting from the valence-band top, the study from r²SCAN+rVV10's energies, in HSE06's gap of 1.8 eV, has (+1/0) at 0.45 eV; (0/−1) at 1.04 eV. That puts (+1/0) 1.32 eV and (0/−1) 0.72 eV below HSE06's conduction-band bottom.", "At a charge of 0, with one unpaired electron and 90% of the atoms' spin on one Ti, it has 4 Sb at 2.72 to 2.75 Å, where Al had 4 Sb at 2.67 Å. At a charge of −1, with two unpaired electrons and 93% of the atoms' spin on one Ti, it has 4 Sb at 2.76 Å, where Al had 4 Sb at 2.67 Å.", "In DD-RSH-CAM some of the charge is in a band at a charge of −3, so that state is left out.", "At a charge of 0 the defect can capture an electron from the conduction-band bottom, which frees 0.92 eV. The atoms then move, and give 0.10 eV to phonons, so the emission peaks at 0.82 eV. Of that relaxation, 0.02 eV is the correction for the cell's size, mostly for the ions' polarisation beyond it. The motion and its forces are only those within the cell. By the forces that set off that motion, the phonons' mean energy is 35 meV. That makes the band 0.14 eV wide at half its height in the cold, and 0.18 eV at 300 K. The classical barrier to capture and the Huang–Rhys factor are too sensitive to the small forces that were left on the initial structure to be given. Any error in DD-RSH-CAM's gap passes into these energies. Stiff modes rule the phonons' mean energy, so a Huang–Rhys factor made from it would be a lower bound. This hybrid's light wasn't checked against measurement."]}, "run_times": {"this_property": ["Our DFT code, r²SCAN DFPT permittivity and Born charges with their ground state (2 atoms, 6×6×6 k-mesh, 11×11×11 k-mesh for the density and further k-points of its own for the field's response): 15 s on 4 vCPUs (AMD EPYC).", "Our DFT code, RPA@r²SCAN dielectric matrix at one q-point with its ground state (2 atoms, 2×2×2 k-mesh, 524 empty bands, 150 eV screening cutoff): 3 s on 4 vCPUs (AMD EPYC).", "Our DFT code, DD-RSH-CAM single point (2 atoms, 6×6×6 k-mesh): 6 s on 16 vCPUs (AMD EPYC).", "Our DFT code, DD-RSH-CAM's screened stand-in single point with band energies (2 atoms, 6×6×6 k-mesh, bands at 3 k-points): 12 s on 16 vCPUs (AMD EPYC).", "Our DFT code, r²SCAN single point, 2 runs (2 atoms): 2 s (6×6×6 k-mesh) and 2 s (9×9×9 k-mesh) on 4 vCPUs (AMD EPYC).", "Our DFT code, r²SCAN single point with band energies, 3 runs (2 atoms): from 2 s (6×6×6 k-mesh, bands at 46 k-points) to 3 s (6×6×6 k-mesh, bands at 19 k-points) on 4 vCPUs (AMD EPYC), summing to 7 s.", "Our DFT code, HSE06 single point with band energies (2 atoms, 6×6×6 k-mesh, bands at 3 k-points): 6 s on 16 vCPUs (AMD EPYC).", "Our DFT code, r²SCAN DFPT Γ-point phonons, permittivity and Born charges with their ground state (2 atoms, 6×6×6 k-mesh, 11×11×11 k-mesh for the density and further k-points of its own for the field's response): 11 s on 4 vCPUs (AMD EPYC).", "pydefect, finite-size charge corrections, 27 runs: 1 to 3 s each on 4 vCPUs, summing to 63 s.", "Our DFT code, DD-RSH-CAM single point of a supercell, 2 runs (54 atoms, 1 k-point): 2.1 min and 7.0 min (spin-polarised) on 4 vCPUs (Intel Xeon).", "Our DFT code, DD-RSH-CAM further relaxation of a supercell's atoms, 5 runs (54 atoms, 1 k-point): from 2.5 min (1 step) to 1.7 h (spin-polarised, 3 steps) on 4 vCPUs (Intel Xeon), summing to 2.4 h.", "Its runs, timed or not, include those on the perfect crystal, and the semilocal search for the defect's structures."]}}